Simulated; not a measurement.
{"property": "adsorption energy", "adsorbate": "O", "adsorbate_name": "oxygen atom", "adsorbate_formula": "O", "surface": "bare CoSi₂(111), ending in a Si–Co–Si trilayer", "series": ["Adsorption of single atoms on bare CoSi₂(111), ending in a Si–Co–Si trilayer, changing the element", "Adsorption of OHx on bare CoSi₂(111), ending in a Si–Co–Si trilayer, changing the number of H", "Adsorption of O on bare silicides and aluminides, changing the compound"], "definition": "The energy of the slab with one adsorbate, less those of the relaxed clean slab and the free adsorbate, so that a negative one means binding. It has no zero-point, thermal or spin–orbit term.", "method": "Plane-wave PAW DFT, with a dipole correction and Gaussian smearing of 0.2 eV, extrapolated to none. r²SCAN+rVV10 relaxed the slabs at a cutoff of 570 eV with a shifted 3×3 mesh. rev-vdW-DF2, vdW-DF2 and RPBE each relaxed the lowest structure and its references again, with no search of its own (so a looser form may be lower in it) and with the slab scaled to its own lattice, at 510 eV (570 for vdW-DF2). The free adsorbate is in a box, at Γ with 0.01 eV of smearing. The DFT code's cutoffs are the middle of a smooth edge, and its single points have its search for lower electronic states. The slab's runs have no spin, and that with the adsorbate was tested for a magnetic state.", "slab": "The slab was cut from the bulk crystal, with 3 Si–Co–Si trilayers. The lowest is held at the bulk's places. Its cell has 54 Si and 27 Co, and one adsorbate on one side, which is 0.91 per nm².", "search": "The learned potential PET-MAD with D3 and another learned potential proposed poses from 128 starts and 8 further moves. DFT took a few steps in 7 trials, and went on to relax 3. The search didn't look for reactions with the surface or for sites beneath it, which may lie lower. Starts were put in contact, so a barrier may lie between the gas and a structure here.", "known_errors": "This sort of face wasn't checked against measurements. On others r²SCAN+rVV10 mostly bound small adsorbates too strongly, with mean errors of 23% for atoms, radicals and CO on bare metals, 31% for other molecules there and 41% on bare conducting compounds. Against the RPA on its own structures, on Cu, Ru, Mo and TiN, r²SCAN+rVV10 bound molecules more strongly by 0.42 eV on average (44%, in 38 cases), and atoms and radicals by 0.45 eV (12%, in 17). rev-vdW-DF2 did so by 21% and 13%. In 70 random cases, two searches that were at least as thorough as this one differed by over 0.05 eV in five (by up to 1.2 eV, or about 50%), and in a sixth only one of them found a minimum with the molecule whole. So a lower structure is missed in a few per cent or more. In 25 cases, 1.3 to 2 times the area moved the energy by 0.02 eV on average (1%), and 0.19 at most. On ten metallic faces two more held layers moved CO's and O's energies by 0.06 eV on average (2%), and by 0.13 at most.", "adsorption_energy_eV": {"r²SCAN+rVV10": -5.88, "rev-vdW-DF2": -5.92, "vdW-DF2": -5.46, "RPBE": -5.23}, "the_same_from_half_of_O2_eV": {"r²SCAN+rVV10": -3.05, "rev-vdW-DF2": -2.84, "vdW-DF2": -2.76, "RPBE": -2.33}, "in_r²SCAN+rVV10": {"geometry": {"about": "A bond here is a distance within 0.4 Å of the sum of two covalent radii, or 0.3 Å with H.", "binding": "It is bonded to 2 Si of the surface. Within the slab 3 Co–Si bonds opened and 4 Co–Si bonds formed.", "bonds_to_the_surface": {"adsorbate O to surface Si": {"ang": [1.71, 1.75], "bond_index_ICOBI": [0.69, 0.57]}}, "height_of_its_lowest_O_over_the_outermost_Si_ang": -0.48, "largest_move_in_the_slab_but_for_H_ang": {"Co": 2.54}, "shortest_distance_to_its_periodic_images_ang": 11.26}, "parts_of_the_energy_eV": {"straining_the_slab": 0.51, "joining_the_two_in_those_shapes": -6.39}, "rVV10's_term_within_the_whole_eV": -0.14, "bader_charges_e": {"net_on_the_adsorbate's_atoms": -1.66, "at_its_closest_bonds_before_and_after": {"surface Si": [0.41, 1.13]}}, "work_function_clean_and_covered_eV": [5.33, 5.03], "moments_muB": {"free_adsorbate": 2.0, "clean_slab": 0.0, "slab_with_the_adsorbate": 0.0, "of_which_on_the_adsorbate_by_hirshfeld": 0.0}, "vibrations": {"about": "Harmonic and unscaled. The slab is fixed but for atoms bonded to the adsorbate (unless 6.5 or more times as heavy as their partner), so some modes are partly the slab's. The zero-point change is with all of it fixed. The adsorbed list has only modes with over 12% of their kinetic energy on the adsorbate. Modes against the surface are rough, and those under 100 cm⁻¹ aren't listed.", "adsorbed_per_cm": [673], "change_of_zero_point_energy_on_adsorption_eV": 0.08}, "other_relaxed_structures": [{"binding": "It is bonded to 1 Co and 1 Si of the surface.", "closest_bonds": ["adsorbate O to surface Si, 1.61 Å", "adsorbate O to surface Co, 1.92 Å"], "energy_from_the_same_zero_eV": -5.55}], "structure": {"about": "In Å, from the slab's nearest atom, with z along the outward normal.", "cell_ang": [[11.259, 0.0, 0.0], [-5.629, 9.75, 0.0], [0.0, 0.0, 25.0]], "adsorbate": ["O -0.42 -1.59 -0.47"], "nearest_atoms_of_the_slab": ["Si 0.00 0.00 0.00", "Si -1.84 -1.23 -1.41", "Si 2.07 -1.14 -1.53", "Si -2.23 -3.63 0.21", "Si 0.05 -2.33 -3.25", "Co -1.84 1.00 -0.70", "Si 0.02 -4.61 -1.52", "Co -3.69 -2.31 -0.67", "Co 1.87 -3.37 -2.22", "Co 1.92 0.86 -0.67", "Si 2.32 -3.63 0.25", "Co -1.78 -1.27 -3.72", "Si -3.68 -0.12 -0.07", "Si 0.07 2.02 -1.57", "Si -1.80 0.92 -2.99"]}}, "as_the_other_functionals_relaxed_it": {"rev-vdW-DF2": {"lattice_longer_by_percent": 0.8, "bond_from_its_O_to_Si_ang": 1.73}, "vdW-DF2": {"lattice_longer_by_percent": 3.1, "bond_from_its_O_to_Si_ang": 1.73}, "RPBE": {"lattice_longer_by_percent": 1.6, "bond_from_its_O_to_Si_ang": 1.74}}, "orbital_levels_from_the_vacuum_eV": {"about": "An empty level within 1.2 eV of the vacuum is left out.", "r²SCAN+rVV10": {"free_adsorbate": {"highest_filled": -7.89, "lowest_empty": -5.43}}}, "runs_below": "They are those on the slab with its adsorbate, and any that ran out of memory. The references' had like inputs, and are left out with their warnings. The first steps were stopped after six on purpose, which the DFT code can call a failure.", "run_times": ["relaxations with a learned potential, and not DFT (82 atoms): 11 s on one shared H100.", "search for poses with the learned potential PET-MAD-S 1.6.0 and D3 (82 atoms): 471 s on 16 vCPUs (AMD EPYC).", "r²SCAN+rVV10 first steps from several poses in the DFT code, 2 runs (82 atoms): 584 to 1,023 s each on 8 vCPUs (AMD EPYC).", "r²SCAN+rVV10 relaxation (82 atoms): 198 s on 8 vCPUs (AMD EPYC).", "r²SCAN+rVV10 forces at displaced structures, for vibrations, in the DFT code (82 atoms): 1,349 s on 8 vCPUs (AMD EPYC).", "r²SCAN+rVV10 single point (82 atoms): 725 s on 16 vCPUs (AMD EPYC).", "r²SCAN+rVV10 single point (82 atoms): 439 s on 8 vCPUs (Intel Xeon).", "rev-vdW-DF2 relaxation (82 atoms): 468 s on 8 vCPUs (Intel Xeon).", "rev-vdW-DF2 single point (82 atoms): 65 s on 8 vCPUs (AMD EPYC).", "vdW-DF2 relaxation (82 atoms): 255 s on 8 vCPUs (AMD EPYC).", "vdW-DF2 single point (82 atoms): 108 s on 8 vCPUs (AMD EPYC).", "RPBE relaxation (82 atoms): 157 s on 8 vCPUs (AMD EPYC).", "RPBE single point (82 atoms): 85 s on 8 vCPUs (AMD EPYC)."]}